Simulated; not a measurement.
{"material": "amorphous SiO₂/largely crystalline HfO₂ with an oxide layer of Bi, at 3.6×10¹⁴ cations/cm²", "family": "thinner and thicker dipole layers between amorphous silica and largely crystalline hafnia", "design": {"dopant": "Bi", "codopant": null, "share": 50, "cations": 4}, "added_cations_1e14_per_cm2": {"Bi": 3.63}, "method": "Learned potentials made this structure. NEP89 quenched the two films, and PET-MAD relaxed them, and then, with every mass set to 25 u, melted the middle of the stack at 5000 K, held it at 3200 K for 4.5 ps, cooled it to 1400 K in 9 ps and then to 100 K, and relaxed it. r²SCAN at 500 eV (PAW, Γ point, dipole correction) then relaxed it for up to 12 steps, towards 0.12 eV/Å. Atoms tagged 0 stayed where the potentials put them, and those tagged 2 moved as one body. The undoped stacks' and crystalline oxides' values were calculated beforehand in the DFT code, with the same PAW files. A threshold shift is the vacuum step of a blank, which is the same stack with a layer of HfO₂, less this stack's. The blank's layer has as many cations as this one. What HSE06 adds to the blank is taken from a blank with eight. No cell was tested for whether bonds still join the silica to the hafnia.", "check_against_measurements": "At this dose the method failed its check. With La, Al and Y, mean shifts from the blank were 0.165 V off, where predicting no shift gives 0.166, though the three came out in the measured order. From the stack with no layer, which wasn't the check's zero, they were 0.05 V off. The measured values were interpolated or scaled from other doses, and the other elements and quantities are unchecked at this one. No measured shift was compared for Bi.", "limits": "There is no silicon channel, gate metal or fixed charge, and the layer was put at the interface by hand. The potentials have no explicit long-range electrostatics. PET-MAD's energies favour large dipoles more than r²SCAN's do, so it probably exaggerates differences between layers. The slab's free faces can set its gap. The melt's height is fixed by an assumed volume for each oxide, which the added thickness mostly repeats.", "note": "This is one small glass. Its step scatters from glass to glass by 0.6 to 1.2 V, depending on the layer, so only the mean of many is a prediction. A state's shares are as the DFT code divides it among the atoms, and another division would give other shares.", "zero_of_the_shifts": "The blank only adds HfO₂ to HfO₂, which should shift nothing, yet its vacuum step lies 0.21 ± 0.05 V from that of the stack with no layer, for an unknown cause. So the zero of these shifts is unsure by about that much, and those from the blank were mostly more negative than the measured ones.", "threshold_shift_of_all_cells_V": {"mean": -0.483, "standard_error": 0.069, "cells": 128, "mean_from_the_stack_with_no_layer": -0.269}, "r2SCAN": {"vacuum_step_hafnia_less_silica_eV": -1.211, "slab_gap_eV": 3.994, "highest_filled_state_shares": {"Si": 0.01, "O": 0.91, "Hf": 0.03, "Bi": 0.04}, "lowest_empty_state_shares": {"Si": 0.01, "O": 0.43, "Hf": 0.09, "Bi": 0.46}, "threshold_shift_V": -0.747, "largest_force_left_eV_per_angstrom": 0.097, "dopants": {"Bi": {"effective_coordination_number": 3.94, "oxygen_bond_angstrom": 2.237, "share_of_its_oxygens_on_Si": 0.71, "share_of_its_oxygens_on_Hf": 0.43}}, "Si_O_Si_bridges": 41, "oxygens_on_one_Si": 15, "O_O_bonds": 0}, "structure_from_the_learned_potentials": {"cell_angstrom": [10.5, 10.5, 28.0], "elements": "Si Si Si O Si O Si O O O O Si Si Si Si O O Si O Si Si O O Si O Si O O Si O O Si O Si O Si Si O Si Si Si O O O O O O O O Si O O O O Si O O O O O O O O O O O O O O O O O O Hf Hf O O O O O O O O O Hf O O O O O O O O Hf O O O Hf O Hf O O Hf O Hf Hf Hf O O O Hf O O Hf Hf O O Hf O O Hf Hf O O O Hf Hf O O Hf Hf O Hf O O O O Hf Hf O O Hf O O Bi O Bi O Bi O Bi O O O", "tags": "1011110001110111010111011010011010000100011100000101010010010000010101112111121121112221222121112212112211222222221122221121211112112121121212211111111111", "positions_angstrom": [[3.122, 4.401, 12.239], [4.583, 10.281, 6.313], [7.358, 7.512, 10.844], [1.231, 10.372, 12.328], [7.473, 2.359, 15.202], [8.426, 3.87, 10.23], [7.96, 3.932, 8.699], [3.571, 0.845, 5.556], [2.392, 4.998, 7.818], [1.773, 3.596, 11.913], [6.21, 6.919, 9.871], [7.694, 9.821, 12.452], [2.43, 1.911, 6.072], [1.744, 9.904, 10.814], [5.093, 2.674, 10.813], [2.668, 0.471, 9.904], [4.439, 0.126, 7.916], [1.542, 10.223, 13.985], [9.932, 1.533, 7.572], [8.539, 7.035, 13.285], [8.297, 2.125, 11.295], [6.664, 2.45, 11.101], [4.771, 2.489, 9.094], [3.351, 7.141, 11.257], [7.267, 6.761, 12.284], [3.667, 1.329, 8.718], [3.297, 6.458, 9.783], [2.744, 3.464, 5.644], [8.448, 7.494, 6.87], [7.193, 2.877, 16.752], [2.587, 8.559, 11.154], [3.612, 7.319, 6.6], [4.483, 3.202, 16.824], [7.721, 10.218, 6.132], [0.664, 5.128, 5.952], [2.115, 6.365, 8.649], [6.062, 6.389, 8.339], [9.767, 5.995, 12.734], [2.249, 4.91, 6.193], [8.604, 1.15, 8.425], [9.87, 1.815, 5.968], [2.708, 5.995, 12.228], [0.424, 9.241, 9.983], [8.963, 7.284, 10.49], [9.361, 3.34, 5.631], [0.924, 1.578, 5.503], [7.606, 2.42, 8.24], [9.434, 7.773, 8.148], [8.337, 8.736, 5.83], [10.163, 7.858, 9.556], [4.711, 6.505, 7.479], [4.37, 1.624, 11.851], [7.852, 10.403, 7.745], [9.375, 3.032, 12.241], [9.651, 4.77, 6.374], [9.295, 4.494, 7.947], [0.744, 6.61, 9.464], [6.132, 10.405, 5.787], [3.072, 6.178, 5.544], [8.663, 8.689, 13.221], [4.128, 8.732, 6.014], [7.008, 7.414, 7.564], [8.808, 6.131, 6.04], [6.715, 4.896, 8.329], [2.352, 7.602, 7.61], [8.27, 0.802, 12.341], [8.712, 0.802, 5.388], [4.694, 7.547, 12.043], [2.51, 1.845, 7.7], [8.927, 1.229, 10.01], [7.285, 9.126, 11.009], [1.235, 1.106, 14.808], [8.67, 1.543, 22.538], [4.791, 8.825, 13.537], [8.416, 10.315, 18.424], [6.263, 9.979, 13.2], [10.296, 6.738, 17.052], [8.639, 3.294, 20.584], [3.205, 9.984, 13.91], [2.003, 5.093, 18.987], [0.985, 8.529, 22.611], [4.548, 8.552, 18.932], [7.506, 5.171, 18.22], [4.389, 4.108, 11.199], [4.794, 5.031, 21.068], [8.673, 8.535, 22.547], [8.637, 10.282, 20.592], [1.619, 2.93, 17.393], [5.914, 3.285, 20.772], [3.424, 1.536, 22.55], [8.642, 6.793, 20.582], [6.91, 10.364, 17.039], [0.669, 6.788, 20.782], [3.273, 3.436, 18.481], [8.357, 6.361, 14.742], [9.771, 3.588, 16.829], [3.425, 8.526, 22.538], [7.383, 6.784, 22.164], [4.185, 1.531, 18.862], [10.05, 5.039, 21.069], [5.476, 8.1, 15.161], [4.953, 6.726, 17.204], [7.378, 3.289, 22.164], [3.39, 6.765, 20.59], [8.686, 6.719, 18.461], [3.126, 10.102, 18.452], [10.05, 8.534, 21.081], [3.384, 10.288, 20.593], [3.385, 3.276, 20.584], [3.423, 5.022, 22.544], [10.05, 1.537, 21.076], [0.983, 1.537, 22.606], [0.98, 5.037, 22.602], [7.381, 10.286, 22.172], [5.719, 8.63, 17.076], [9.895, 4.951, 18.996], [0.662, 3.287, 20.785], [2.134, 10.283, 22.181], [6.234, 8.532, 22.596], [0.663, 10.284, 20.798], [8.348, 3.355, 18.417], [3.415, 6.616, 18.477], [6.229, 5.036, 22.593], [4.398, 10.285, 16.942], [8.67, 5.043, 22.535], [0.77, 4.885, 17.448], [5.728, 1.495, 17.342], [6.035, 1.563, 15.055], [9.683, 1.544, 18.655], [2.133, 6.779, 22.175], [0.509, 8.757, 16.919], [9.848, 8.652, 18.904], [4.793, 1.536, 21.074], [2.191, 8.231, 17.986], [6.231, 1.542, 22.597], [2.718, 5.474, 16.65], [4.55, 4.936, 19.006], [4.801, 8.53, 21.071], [0.132, 1.55, 16.553], [5.909, 10.286, 20.787], [9.605, 10.2, 16.783], [2.134, 3.283, 22.173], [5.915, 6.781, 20.773], [1.479, 0.129, 17.494], [4.665, 5.108, 15.756], [0.984, 9.014, 14.946], [9.351, 4.437, 14.378], [7.086, 1.613, 18.865], [10.413, 4.542, 11.121], [8.957, 1.743, 15.225], [4.066, 1.824, 13.938], [3.691, 4.014, 13.746], [7.415, 3.681, 14.252], [7.408, 8.225, 18.138]]}, "structure_after_r2SCAN": {"cell_angstrom": [10.5, 10.5, 28.0], "elements": "Si Si Si O Si O Si O O O O Si Si Si Si O O Si O Si Si O O Si O Si O O Si O O Si O Si O Si Si O Si Si Si O O O O O O O O Si O O O O Si O O O O O O O O O O O O O O O O O O Hf Hf O O O O O O O O O Hf O O O O O O O O Hf O O O Hf O Hf O O Hf O Hf Hf Hf O O O Hf O O Hf Hf O O Hf O O Hf Hf O O O Hf Hf O O Hf Hf O Hf O O O O Hf Hf O O Hf O O Bi O Bi O Bi O Bi O O O", "tags": "1011110001110111010111011010011010000100011100000101010010010000010101112111121121112221222121112212112211222222221122221121211112112121121212211111111111", "positions_angstrom": [[3.14, 4.391, 12.198], [4.583, 10.281, 6.313], [7.376, 7.511, 10.818], [1.225, 10.31, 12.222], [7.467, 2.213, 14.978], [8.425, 3.855, 10.228], [7.96, 3.932, 8.699], [3.571, 0.845, 5.556], [2.392, 4.998, 7.818], [1.803, 3.581, 11.836], [6.224, 6.916, 9.86], [7.755, 9.789, 12.416], [2.43, 1.911, 6.072], [1.756, 9.872, 10.725], [5.103, 2.669, 10.794], [2.675, 0.464, 9.868], [4.439, 0.126, 7.916], [1.568, 10.086, 13.841], [9.932, 1.533, 7.572], [8.594, 7.007, 13.22], [8.302, 2.126, 11.268], [6.67, 2.44, 11.079], [4.771, 2.489, 9.094], [3.351, 7.109, 11.207], [7.282, 6.767, 12.26], [3.667, 1.329, 8.718], [3.308, 6.399, 9.756], [2.744, 3.464, 5.644], [8.448, 7.494, 6.87], [7.186, 2.699, 16.538], [2.595, 8.522, 11.049], [3.612, 7.319, 6.6], [4.479, 2.962, 16.563], [7.721, 10.218, 6.132], [0.664, 5.128, 5.952], [2.115, 6.365, 8.649], [6.062, 6.389, 8.339], [9.799, 5.965, 12.657], [2.249, 4.91, 6.193], [8.604, 1.15, 8.425], [9.87, 1.815, 5.968], [2.718, 5.984, 12.206], [0.427, 9.234, 9.909], [8.974, 7.258, 10.468], [9.361, 3.34, 5.631], [0.924, 1.578, 5.503], [7.606, 2.42, 8.24], [9.434, 7.773, 8.148], [8.337, 8.736, 5.83], [10.167, 7.844, 9.543], [4.711, 6.505, 7.479], [4.368, 1.61, 11.807], [7.852, 10.403, 7.745], [9.423, 3.004, 12.199], [9.651, 4.77, 6.374], [9.295, 4.494, 7.947], [0.749, 6.602, 9.465], [6.132, 10.405, 5.787], [3.072, 6.178, 5.544], [8.77, 8.658, 13.132], [4.128, 8.732, 6.014], [7.008, 7.414, 7.564], [8.808, 6.131, 6.04], [6.715, 4.896, 8.329], [2.352, 7.602, 7.61], [8.246, 0.802, 12.313], [8.712, 0.802, 5.388], [4.727, 7.509, 11.922], [2.51, 1.845, 7.7], [8.943, 1.221, 10.0], [7.326, 9.128, 10.962], [1.256, 0.965, 14.656], [8.672, 1.312, 22.274], [4.826, 8.733, 13.432], [8.418, 10.094, 18.163], [6.351, 9.837, 13.216], [10.338, 6.525, 16.8], [8.642, 3.063, 20.32], [3.232, 9.897, 13.766], [2.019, 4.869, 18.748], [0.988, 8.298, 22.348], [4.567, 8.353, 18.684], [7.526, 4.976, 17.952], [4.425, 4.114, 11.189], [4.797, 4.8, 20.804], [8.676, 8.305, 22.284], [8.64, 10.052, 20.328], [1.631, 2.743, 17.128], [5.917, 3.054, 20.508], [3.427, 1.305, 22.286], [8.645, 6.562, 20.319], [6.927, 10.146, 16.764], [0.672, 6.557, 20.519], [3.287, 3.208, 18.226], [8.369, 6.327, 14.668], [9.778, 3.405, 16.607], [3.428, 8.296, 22.274], [7.386, 6.554, 21.901], [4.207, 1.304, 18.61], [10.052, 4.809, 20.806], [5.42, 7.83, 14.988], [5.049, 6.504, 17.056], [7.381, 3.058, 21.9], [3.393, 6.534, 20.326], [8.714, 6.504, 18.196], [3.142, 9.889, 18.197], [10.052, 8.304, 20.817], [3.387, 10.057, 20.33], [3.388, 3.045, 20.321], [3.426, 4.792, 22.28], [10.053, 1.306, 20.813], [0.986, 1.306, 22.343], [0.983, 4.806, 22.338], [7.384, 10.056, 21.908], [5.745, 8.42, 16.876], [9.911, 4.749, 18.739], [0.665, 3.056, 20.522], [2.137, 10.052, 21.918], [6.237, 8.302, 22.332], [0.666, 10.053, 20.534], [8.36, 3.158, 18.177], [3.439, 6.4, 18.221], [6.232, 4.805, 22.33], [4.414, 10.068, 16.686], [8.673, 4.813, 22.271], [0.814, 4.687, 17.204], [5.749, 1.272, 17.095], [6.018, 1.441, 14.828], [9.7, 1.346, 18.409], [2.136, 6.548, 21.911], [0.528, 8.553, 16.709], [9.885, 8.427, 18.641], [4.796, 1.306, 20.81], [2.23, 8.024, 17.721], [6.234, 1.311, 22.333], [2.804, 5.286, 16.437], [4.56, 4.692, 18.744], [4.804, 8.3, 20.808], [0.12, 1.366, 16.35], [5.912, 10.055, 20.524], [9.616, 9.993, 16.54], [2.136, 3.052, 21.909], [5.918, 6.55, 20.51], [1.476, -0.075, 17.296], [4.81, 4.918, 15.575], [1.026, 8.84, 14.741], [9.327, 4.366, 14.276], [7.105, 1.374, 18.61], [10.452, 4.506, 11.058], [8.941, 1.578, 15.023], [3.982, 1.748, 13.878], [3.672, 3.969, 13.698], [7.404, 3.582, 14.09], [7.442, 8.04, 17.936]]}, "run_times": ["melt and quench of 2 cells with the learned potential PET-MAD, 64 runs (154 atoms): 1,754 to 5,091 s each on 4 vCPUs (AMD EPYC, Intel Xeon).", "r²SCAN relaxation, 128 runs (154 atoms): 95 to 1,143 s each on 16 vCPUs (AMD EPYC, Intel Xeon).", "HSE06 single point, 4 runs (154 atoms): 344 to 1,081 s each on 16 vCPUs (AMD EPYC, Intel Xeon)."]}